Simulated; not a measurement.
{"formula": "Ca(SCN)2·4H2O", "space_group": "P3_221", "property": "dielectric response", "method": {"name": "r²SCAN perturbation theory for the field, and r²SCAN+rVV10 finite displacements for the vibrations, at 0 K", "program": "dft"}, "notes": ["Harmonic stretches of bonds to H lie several per cent above the real ones.", "Any group that turns in the real crystal, and would add to the static permittivity, is held here in one orientation.", "The indices and the reflectance, at normal incidence, hold well below the gap and above the vibrations, and the polarisability is by Clausius and Mossotti's relation. A single permittivity is a mean over directions, and the single index and the reflectance follow from the mean electronic permittivity. The principal indices are listed lowest first, and the birefringence is their spread.", "Tensors have x along a and y in the plane of a and b, and a Born tensor is that of the atom at its site's listed position, with a row for each direction of the field. An element's sites are numbered in the structure's order.", "The listed frequencies are harmonic, at Γ and transverse, with each degenerate set given once. Stability away from Γ wasn't calculated.", "The static permittivity is for a cell that keeps its shape, so it leaves out any part from a piezoelectric strain.", "The remaining notes are on the crystal's structure and ground state.", "The gap in r²SCAN+rVV10 is typically 20 to 30% too narrow, by our tests."], "values": {"static_permittivity": 6.02, "electronic_permittivity": 2.68, "ionic_permittivity": 3.34, "refractive_index": 1.64, "principal_refractive_indices": [1.633, 1.638, 1.638], "birefringence": 0.005, "reflectance_below_the_gap": 0.058, "electronic_polarisability_Å3_per_formula_unit": 19.0, "static_permittivity_tensor": [[4.87, 0, 0], [0, 4.87, 0], [0, 0, 8.32]], "electronic_permittivity_tensor": [[2.68, 0, 0], [0, 2.68, 0], [0, 0, 2.67]], "born_charges_e": [{"site": "Ca", "mean": 2.68, "tensor": [[2.91, 0, 0], [0, 2.76, -0.05], [0, -0.2, 2.38]]}, {"site": "C", "mean": 0.7, "tensor": [[1.17, -0.51, 1.0], [-0.5, 0.09, -0.37], [1.17, -0.48, 0.85]]}, {"site": "O1", "mean": -1.17, "tensor": [[-1.39, -0.1, -0.12], [0.11, -1.11, 0.09], [0.05, 0.06, -1.02]]}, {"site": "O2", "mean": -1.15, "tensor": [[-1.22, -0.1, 0.2], [-0.05, -1.04, -0.02], [0.36, 0.18, -1.18]]}, {"site": "N", "mean": -1.13, "tensor": [[-1.49, 0.45, -0.62], [0.46, -0.77, 0.29], [-0.82, 0.41, -1.13]]}, {"site": "H1", "mean": 0.54, "tensor": [[0.39, 0.2, -0.04], [0.32, 0.64, -0.28], [-0.15, -0.37, 0.59]]}, {"site": "H2", "mean": 0.54, "tensor": [[0.88, -0.03, 0.02], [0.06, 0.34, -0.03], [-0.03, -0.05, 0.41]]}, {"site": "H3", "mean": 0.54, "tensor": [[0.39, 0.28, -0.17], [0.23, 0.51, -0.19], [-0.25, -0.41, 0.72]]}, {"site": "H4", "mean": 0.6, "tensor": [[1.04, -0.14, 0.09], [-0.33, 0.41, -0.06], [-0.06, -0.02, 0.34]]}, {"site": "S", "mean": -0.82, "tensor": [[-0.91, -0.14, 0.3], [-0.16, -0.75, 0.15], [0.29, 0.17, -0.78]]}], "infrared_active_frequencies_cm-1": [62, 72, 81, 82, 87, 90, 94, 98, 108, 116, 120, 124, 129, 135, 137, 144, 149, 162, 165, 166, 186, 188, 193, 197, 199, 204, 211, 216, 224, 237, 253, 255, 294, 305, 308, 322, 416, 417, 420, 441, 449, 463, 464, 466, 471, 475, 483, 496, 506, 518, 545, 564, 570, 606, 625, 637, 650, 671, 680, 707, 796, 797, 798, 1607, 1612, 1619, 1630, 1633, 1640, 2150, 2160, 2164, 3483, 3484, 3486, 3513, 3514, 3524, 3574, 3580, 3589, 3597, 3613, 3619], "permittivity_that_each_adds": [0.08, 0.12, 0.3, 0.01, 0.37, 0.1, 0.03, 0.0, 0.02, 0.03, 0.0, 0.1, 0.39, 0.24, 0.0, 0.1, 0.01, 0.01, 0.06, 0.08, 0.0, 0.12, 0.05, 0.02, 0.02, 0.2, 0.0, 0.01, 0.02, 0.02, 0.01, 0.02, 0.02, 0.01, 0.01, 0.08, 0.03, 0.04, 0.0, 0.14, 0.0, 0.02, 0.0, 0.0, 0.01, 0.0, 0.0, 0.01, 0.0, 0.13, 0.0, 0.0, 0.11, 0.0, 0.01, 0.0, 0.01, 0.05, 0.02, 0.01, 0.0, 0.0, 0.0, 0.0, 0.01, 0.0, 0.0, 0.0, 0.0, 0.01, 0.01, 0.01, 0.0, 0.01, 0.01, 0.0, 0.01, 0.0, 0.01, 0.0, 0.0, 0.0, 0.0, 0.01], "other_optical_frequencies_cm-1": [67, 79, 106, 112, 138, 156, 190, 200, 228, 234, 271, 304, 418, 457, 460, 477, 541, 578, 638, 694, 800, 1615, 1636, 2159, 3484, 3524, 3576, 3595], "highest_polar_longitudinal_frequency_cm-1": 3633}, "structure": {"cell": {"a": 7.843, "c": 12.481}, "sites": [["Ca", "3a", 0.0017, 0, "2/3"], ["C", "6c", 0.2216, 0.7418, 0.782], ["O", "6c", 0.0154, 0.8167, 0.493], ["O", "6c", 0.0203, 0.3152, 0.6772], ["N", "6c", 0.1358, 0.7986, 0.7303], ["H", "6c", 0.0785, 0.423, 0.9622], ["H", "6c", 0.1002, 0.7917, 0.1552], ["H", "6c", 0.1159, 0.4331, 0.639], ["H", "6c", 0.1244, 0.7898, 0.4965], ["S", "6c", 0.3249, 0.66, 0.1915]], "relaxed_in": "r²SCAN+rVV10", "starting_structure": "a measured one from the Crystallography Open Database"}, "ground_state": {"method": "r²SCAN+rVV10", "program": "dft", "energy_above_hull_meV_per_atom": 120, "magnetic_order": "none"}, "notes_on_the_results": {"notes": ["Of the 3.34 that the ions add to the mean permittivity, 0.39 comes from the vibration at 129 cm⁻¹ (kinetic energy 31% Ca, 29% N, 18% S and 11% C), 0.37 from that at 87 cm⁻¹ (46% O, 33% S and 13% N) and 0.30 from that at 81 cm⁻¹ (48% S, 19% Ca and 14% O). The lowest vibration that adds 0.1 or more is at 72 cm⁻¹ (26% O, 26% S, 21% Ca and 14% N), and adds 0.12. The polar vibrations' mean frequency, weighted by what each adds and taken over inverse squares, is 125 cm⁻¹. That leaves out those under 72 cm⁻¹, which together add only 0.08.", "The lowest optical vibration's kinetic energy is 40% N, 18% C, 17% S, 13% O and 10% Ca, and the highest one's 93% H."], "on_the_method": {"known_error": "In our tests against measurements, in r²SCAN, electronic permittivities of main-group and closed-shell compounds were typically 4% too high (65 crystals), and static ones under 20 were 4% off (85, mostly measured at room temperature), but no tested crystal was molecular or hydrogen-bonded."}}, "run_times": {"this_property": ["r²SCAN+rVV10 finite-difference Γ-point phonons with their ground state (57 atoms, 18 k-points): 13 min on 16 vCPUs (Intel Xeon).", "r²SCAN DFPT permittivity and Born charges with their ground state (57 atoms, 18 k-points, further k-points of its own for the field's response): 44 s on 16 vCPUs (Intel Xeon).", "Together these used 3.6 vCPU-hours."]}}